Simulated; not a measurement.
{"formula": "C12H22CdCl2N4S2", "space_group": "P-1", "property": "Bader charges", "method": {"name": "r²SCAN+rVV10, with Bader's analysis of the density", "program": "our DFT code", "known_error": "In our tests on over 100 crystals, our DFT code's and VASP's mean charges of an element differed by 0.01 e in the median, and by about 0.3 e at most, in perchlorates, where our DFT code's match a calculation with all the electrons."}, "notes": ["Sites are numbered by element in the order of the structure's list, and are given only where an element's atoms differ by 0.05 e or more.", "A Bader charge is not an oxidation state: in a salt it's usually smaller, and in an alloy it also counts how the atoms share the space.", "Our own script averages the atoms' charges, and gives any maximum of the density on a bond between two like atoms of a non-metal or metalloid to those atoms.", "The remaining notes are on the crystal's structure and ground state.", "The gap in r²SCAN+rVV10 is typically 20 to 30% too narrow, by our tests."], "structure": {"cell": {"a": 5.818, "b": 8.877, "c": 9.074, "alpha": 76.7, "beta": 77.91, "gamma": 88.85}, "sites": [["N", "2i", 0.2577, 0.9516, 0.1688], ["N", "2i", 0.2606, 0.2644, 0.2323], ["H", "2i", 0.0648, 0.5055, 0.748], ["H", "2i", 0.0404, 0.2322, 0.6152], ["H", "2i", 0.1228, 0.7426, 0.5308], ["H", "2i", 0.1098, 0.2337, 0.2004], ["H", "2i", 0.1454, 0.6398, 0.2377], ["H", "2i", 0.2071, 0.078, 0.4247], ["H", "2i", 0.2651, 0.4814, 0.4761], ["H", "2i", 0.2928, 0.4697, 0.0609], ["H", "2i", 0.4113, 0.2226, 0.427], ["H", "2i", 0.4012, 0.2145, 0.1737], ["H", "2i", 0.4693, 0.4626, 0.2], ["Cd", "1a", 0, 0, 0], ["C", "2i", 0.048, 0.2828, 0.4931], ["C", "2i", 0.0929, 0.4584, 0.4518], ["C", "2i", 0.1061, 0.5158, 0.2778], ["C", "2i", 0.2402, 0.2026, 0.4018], ["C", "2i", 0.295, 0.436, 0.1839], ["C", "2i", 0.4297, 0.8801, 0.173], ["S", "2i", 0.3372, 0.2235, 0.8177], ["Cl", "2i", 0.2029, 0.7848, 0.8725]], "relaxed_in": "r²SCAN+rVV10", "starting_structure": "a measured one from the Crystallography Open Database"}, "values": {"mean_charges_e": {"N": -1.26, "H": 0.12, "Cd": 1.23, "C": 0.2, "S": 0.16, "Cl": -0.71}, "charges_of_unlike_sites_e": {"N1": -1.41, "N2": -1.11, "H1": 0.01, "H2": 0.05, "H3": 0.0, "H4": 0.48, "H5": 0.04, "H6": 0.06, "H7": -0.01, "H8": 0.07, "H9": 0.05, "H10": 0.48, "H11": 0.05, "C1": 0.01, "C2": 0.04, "C3": 0.01, "C4": 0.29, "C5": 0.28, "C6": 0.54}, "mean_basin_volumes_Å3": {"N": 14.1, "H": 6.1, "Cd": 15.9, "C": 8.3, "S": 30.0, "Cl": 33.0}}, "ground_state": {"method": "r²SCAN+rVV10", "program": "our DFT code", "energy_above_hull_meV_per_atom": 141, "magnetic_order": "none"}, "notes_on_the_results": {"notes": ["The basins leave out 3% of the cell, where the density is under 0.001 electrons per bohr³."]}, "run_times": {"this_property": ["Our DFT code, r²SCAN+rVV10 single point with Bader charges (43 atoms, 96 k-points): 27 s on 16 vCPUs (AMD EPYC)."]}}